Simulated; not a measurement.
{"formula": "Ba2Ag2CoO2Se2", "space_group": "I4/mmm", "property": "a calculation that gave no result", "of": {"calculation": "the phonons' Boltzmann equation", "settings": {"functional": "r2SCAN", "temperature": 300, "grain": 100}}, "method": {"name": "the phonons' Boltzmann equation, for the crystal as relaxed in r²SCAN", "program": "dft"}, "notes": ["The remaining notes are on the crystal's structure and ground state.", "r²SCAN can choose the wrong magnetic order, or give one to a crystal that really has none."], "caution": "Some of these results are doubtful; see the notes after them.", "structure": {"cell": {"a": 4.202, "c": 20.323}, "sites": [["Ag", "4d", 0, 0.5, 0.25], ["Ba", "4e", 0, 0, 0.4134], ["Co", "2a", 0, 0, 0], ["O", "4c", 0, 0.5, 0], ["Se", "4e", 0, 0, 0.1616]], "relaxed_in": "r²SCAN", "starting_structure": "a measured one from the Crystallography Open Database"}, "ground_state": {"method": "r²SCAN", "program": "dft", "energy_above_hull_meV_per_atom": 62, "magnetic_order": "antiferromagnetic"}, "notes_on_the_results": {"notes": ["The conductivity isn't settled, since the fitted force constants miss the cubic forces by 28.6%, where the limit is 25%. That is a failure of the fit, which in a magnet or a metal can come of the electrons changing their state as the atoms move.", "The remaining notes are on the crystal's structure and ground state.", "Without a U, the gap in r²SCAN of a compound with moments on an open d shell can be several times too narrow."]}, "run_times": {"this_calculation": ["Drawing of randomly displaced supercells: 2 s on 4 vCPUs (Intel Xeon).", "r²SCAN single point, 50 runs (spin-polarised): from 3.8 min (54 atoms, 2×2×2 k-mesh) to 37 min (90 atoms, 18 k-points) on 16 vCPUs (AMD EPYC), summing to 12 h.", "PBEsol+U single point, 4 runs (18 atoms, spin-polarised): from 13 s (20 k-points, light settings) to 54 s (32 k-points) on 4 vCPUs, summing to 2.1 min.", "PBEsol+U single point, 2 runs (18 atoms, 160 k-points, spin-polarised): 21 to 26 s each on 16 vCPUs (AMD EPYC).", "PBEsol+U search for the lowest filling of the orbitals, 2 runs (18 atoms, 15 k-points, spin-polarised, light settings): 6 s to 5.3 min each on 4 vCPUs (AMD EPYC).", "PBEsol+U relaxation (18 atoms, 75 k-points, spin-polarised, 6 steps): 25 s on 16 vCPUs (AMD EPYC).", "PBEsol+U single point with band energies, 2 runs (18 atoms, 160 k-points, spin-polarised): 21 s (bands at 4 k-points) and 37 s (bands at 83 k-points) on 16 vCPUs (AMD EPYC).", "PBEsol+U DFPT permittivity and Born charges with their ground state (18 atoms, 72 k-points, 480-point k-mesh for the field's response in a reduced basis, spin-polarised): 23 min on 32 vCPUs (Intel Xeon).", "phono3py, harmonic phonons, after a fit of force constants to given forces (9 atoms, 1,014 q-points): 38 s on 16 vCPUs (AMD EPYC).", "Together these used 205 vCPU-hours."]}}